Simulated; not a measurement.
{"material": "Y₃Au₂ on CdSe(0001)", "family": "metallic compounds on III–V and II–VI semiconductors", "design": {"semiconductor": "CdSe", "face": "(0001)", "contact": "Y3Au2"}, "name": "Y₃Au₂ on CdSe(0001)", "semiconductor": "CdSe", "semiconductor_face": "(0001)", "contact": "Y3Au2", "contact_structure": "relaxed from COD 2018283", "contact_space_group": "P4/mbm", "spin": "none, so any magnetic order is left out", "terminating_element": null, "segregated_element": null, "method": "Periodic cells of alternating semiconductor and contact, each with two interfaces and its own orientation of the contact, which takes the strain. The learned potential PET-MAD chose each cell's endings and arrangement. Our DFT code then relaxed all but the semiconductor's middle in r²SCAN (PAW, 480 eV). A barrier joins r²SCAN's Fermi level to the bulk's HSE06 band edges through the electrostatic potential in that middle, with spin–orbit coupling in the valence edge. It is the named face's, and the interface energy is the mean of that face's and the opposite one's. The interface energy is against the bulk semiconductor and the strained contact, whose strain energy is the learned potential's, at the chemical potentials given, which are in the middle of any range that is left free, and against the pure element for any added atoms. That with no reservoir has each cell at the potentials that favour it least, of those that the two crystals allow. A relaxation has settled once its forces are under 0.12 eV/Å and the next step promises under 0.03 eV, or once they are under 0.35 eV/Å and two steps have gained under 0.03 eV.", "check_against_measurements": {"summary": "This method failed its comparison with measurements on such contacts. Against 47 published barriers of cleanly laid contacts on III–V crystals, nearly all pure metals and two on an antimony-covered face, it was 0.30 eV off (root mean square), and 0.19 eV too low on average. The difference between two contacts on one crystal was 0.22 eV off, which is worse than the 0.17 eV of predicting none, though the difference between two semiconductors under one metal did beat that. These compounds, the ordered alloys and interface energies are unchecked. So these values are this method's, and aren't known to be a real contact's.", "properties": {}}, "notes": ["on this polar face the barrier is rough, as the potential's slope in the semiconductor's middle is followed in a straight line to the face", "every interface is clean and at 0 K; the search lets the outer 3 to 4 Å of each crystal mix, which for a reactive metal can take up most or all of the contact, as that may be only 11 Å thick", "the search is short and can miss the lowest arrangement, and the barriers have no image lowering or band bending", "the k-mesh is shifted to leave out the zone's centre, so states at a band's very edge aren't sampled; a negative barrier means that the Fermi level lies in the band, and its size is rough", "VASP supplied the band edges' small steps from the k-mesh to the true extrema, and the spin–orbit shift", "the search could add or remove outer atoms, so the element that meets the contact needn't be the one that usually ends this face", "the comparison with measurements above has no II–VI crystal; in a separate one, electron barriers on ZnS, ZnTe and CdTe were nearly 0.4 eV too low"], "caution": "Some of these results are doubtful; see the notes after them.", "electron_barrier_eV": -0.42, "hole_barrier_eV": 1.83, "hse06_band_gap_eV": 1.41, "interface_energy_J_per_m2": -1.69, "interface_energy_with_no_reservoir_J_per_m2": -0.99, "values_are": "means over the cells", "cells_without_a_result": 0, "barrier_standard_error_eV": 0.22, "barrier_standard_error_is": "from these cells' scatter", "chemical_potentials_against_the_elements_eV": {"Cd": -0.76, "Se": -0.76, "Y": -0.65, "Au": -0.98}, "cells": [{"contact_face": "(100)", "contact_strains_percent": [7.0, -1.6], "area_angstrom2": 65.4, "formula": "Au16Cd27Se34Y25", "electron_barrier_eV": -0.2, "hole_barrier_eV": 1.61, "interface_energy_J_per_m2": -1.67, "rough_electron_barrier_at_the_opposite_face_eV": -0.25, "k_mesh": [4, 4, 1], "largest_force_eV_per_angstrom": 0.041, "relaxation_settled": true, "thickest_mixed_layer_angstrom": 3.2, "contact_atoms": 41, "contact_atoms_over_3.6_angstrom_from_the_semiconductors": 22, "structure_from_the_learned_potential": {"lattice_angstrom": [[0.0, 7.528, 0.0], [-8.692, 0.0, 0.0], [4.219, -0.285, 42.701]], "species": ["Au", "Y", "Y", "Au", "Au", "Au", "Se", "Se", "Y", "Cd", "Y", "Se", "Se", "Se", "Cd", "Y", "Cd", "Se", "Se", "Se", "Se", "Cd", "Cd", "Cd", "Cd", "Se", "Se", "Se", "Se", "Cd", "Cd", "Cd", "Cd", "Se", "Se", "Se", "Se", "Cd", "Cd", "Cd", "Cd", "Se", "Se", "Se", "Se", "Cd", "Cd", "Cd", "Cd", "Se", "Se", "Se", "Se", "Cd", "Cd", "Cd", "Cd", "Se", "Se", "Se", "Se", "Cd", "Cd", "Cd", "Cd", "Se", "Se", "Se", "Y", "Y", "Y", "Y", "Se", "Se", "Au", "Au", "Au", "Y", "Y", "Au", "Y", "Y", "Au", "Au", "Y", "Y", "Y", "Y", "Au", "Au", "Y", "Y", "Au", "Au", "Y", "Y", "Y", "Y", "Au", "Au", "Y", "Y"], "cartesian_positions_angstrom": [[-5.307, 1.233, -17.057], [-2.762, 7.022, -17.048], [-3.198, 3.188, -16.551], [-6.152, 3.895, -16.345], [-6.885, 6.624, -16.3], [-0.365, 2.883, -15.395], [-2.209, 5.208, -14.93], [-3.489, 1.022, -14.65], [-6.515, 1.726, -14.229], [-8.242, 5.57, -14.188], [-4.86, 5.913, -14.207], [-0.417, 1.913, -12.698], [-5.149, 3.649, -12.652], [-5.633, 0.043, -12.177], [-8.318, 6.961, -11.718], [-3.317, 1.749, -11.714], [-7.836, 4.13, -11.632], [-2.305, 3.698, -9.646], [-4.076, 0.176, -9.301], [-6.711, 3.853, -9.203], [-8.627, 7.525, -9.174], [-6.318, 6.396, -8.423], [-8.911, 2.552, -8.388], [-2.099, 6.172, -8.407], [-4.435, 2.66, -8.356], [-6.519, 6.273, -5.757], [-8.692, 2.509, -5.757], [-2.173, 6.273, -5.757], [-4.346, 2.509, -5.757], [-4.346, 0.0, -4.877], [-6.519, 3.764, -4.877], [0.0, 0.0, -4.877], [-2.173, 3.764, -4.877], [-4.346, 0.0, -2.212], [-6.519, 3.764, -2.212], [0.0, 0.0, -2.212], [-2.173, 3.764, -2.212], [-6.519, 6.273, -1.332], [-8.692, 2.509, -1.332], [-2.173, 6.273, -1.332], [-4.346, 2.509, -1.332], [-6.519, 6.273, 1.332], [-8.692, 2.509, 1.332], [-2.173, 6.273, 1.332], [-4.346, 2.509, 1.332], [-4.346, 0.0, 2.212], [-6.519, 3.764, 2.212], [0.0, 0.0, 2.212], [-2.173, 3.764, 2.212], [-4.346, 0.0, 4.877], [-6.519, 3.764, 4.877], [0.0, 0.0, 4.877], [-2.173, 3.764, 4.877], [-6.519, 6.273, 5.757], [-8.692, 2.509, 5.757], [-2.173, 6.273, 5.757], [-4.346, 2.509, 5.757], [-6.477, 6.212, 8.353], [-8.863, 2.617, 8.42], [-2.116, 6.193, 8.782], [-4.193, 2.568, 8.392], [-8.582, 0.108, 8.98], [-4.365, 0.06, 9.043], [-6.519, 3.617, 8.964], [-2.19, 3.575, 10.175], [-8.178, 7.394, 11.667], [-4.577, 7.553, 11.761], [-6.345, 3.715, 11.656], [-2.065, 6.314, 11.926], [-3.991, 2.644, 12.682], [-7.951, 2.1, 13.275], [-6.332, 5.948, 13.425], [-0.485, 4.658, 13.809], [-1.99, 1.106, 14.029], [-3.534, 5.138, 14.328], [-5.627, 2.881, 15.17], [-7.101, 0.433, 15.68], [-1.104, 6.67, 15.846], [-1.43, 3.014, 16.07], [-7.417, 4.868, 16.157], [-4.458, 4.839, 16.98], [-4.232, 0.788, 16.438], [-0.99, 4.833, 18.199], [-0.922, 0.986, 18.122], [-7.141, 6.639, 18.436], [-7.046, 2.688, 18.13], [-2.844, 6.606, 19.628], [-2.845, 2.814, 19.542], [-5.409, 4.689, 19.847], [-5.249, 0.916, 19.717], [0.14, 4.616, 20.909], [0.036, 0.931, 20.975], [-3.254, 4.719, 22.008], [-3.118, 0.882, 22.01], [-5.71, 6.617, 22.241], [-5.569, 2.76, 22.091], [-1.466, 6.446, 23.577], [-1.491, 2.866, 23.477], [-7.508, 4.553, 23.686], [-7.491, 1.267, 23.659], [-4.505, 4.544, 25.118], [-4.115, 0.968, 25.054]]}, "structure_relaxed_in_r2scan": {"lattice_angstrom": [[0.0, 7.528, 0.0], [-8.692, 0.0, 0.0], [4.143, -0.289, 42.74]], "species": ["Au", "Y", "Y", "Au", "Au", "Au", "Se", "Se", "Y", "Cd", "Y", "Se", "Se", "Se", "Cd", "Y", "Cd", "Se", "Se", "Se", "Se", "Cd", "Cd", "Cd", "Cd", "Se", "Se", "Se", "Se", "Cd", "Cd", "Cd", "Cd", "Se", "Se", "Se", "Se", "Cd", "Cd", "Cd", "Cd", "Se", "Se", "Se", "Se", "Cd", "Cd", "Cd", "Cd", "Se", "Se", "Se", "Se", "Cd", "Cd", "Cd", "Cd", "Se", "Se", "Se", "Se", "Cd", "Cd", "Cd", "Cd", "Se", "Se", "Se", "Y", "Y", "Y", "Y", "Se", "Se", "Au", "Au", "Au", "Y", "Y", "Au", "Y", "Y", "Au", "Au", "Y", "Y", "Y", "Y", "Au", "Au", "Y", "Y", "Au", "Au", "Y", "Y", "Y", "Y", "Au", "Au", "Y", "Y"], "cartesian_positions_angstrom": [[-5.263, 1.248, -17.057], [-2.795, 6.995, -17.074], [-3.125, 3.166, -16.592], [-6.098, 3.907, -16.374], [-6.875, 6.637, -16.338], [-0.318, 2.867, -15.451], [-2.19, 5.208, -14.946], [-3.504, 1.006, -14.658], [-6.504, 1.728, -14.264], [-8.223, 5.556, -14.208], [-4.848, 5.905, -14.259], [-0.447, 1.9, -12.699], [-5.177, 3.662, -12.658], [-5.69, 0.005, -12.211], [-8.359, 6.959, -11.699], [-3.385, 1.717, -11.788], [-7.872, 4.116, -11.632], [-2.311, 3.71, -9.624], [-4.087, 0.167, -9.305], [-6.702, 3.853, -9.2], [-8.632, 7.527, -9.133], [-6.315, 6.4, -8.442], [-8.912, 2.567, -8.402], [-2.104, 6.162, -8.418], [-4.434, 2.648, -8.37], [-6.519, 6.273, -5.757], [-8.692, 2.509, -5.757], [-2.173, 6.273, -5.757], [-4.346, 2.509, -5.757], [-4.346, 0.0, -4.877], [-6.519, 3.764, -4.877], [0.0, 0.0, -4.877], [-2.173, 3.764, -4.877], [-4.346, 0.0, -2.212], [-6.519, 3.764, -2.212], [0.0, 0.0, -2.212], [-2.173, 3.764, -2.212], [-6.519, 6.273, -1.332], [-8.692, 2.509, -1.332], [-2.173, 6.273, -1.332], [-4.346, 2.509, -1.332], [-6.519, 6.273, 1.332], [-8.692, 2.509, 1.332], [-2.173, 6.273, 1.332], [-4.346, 2.509, 1.332], [-4.346, 0.0, 2.212], [-6.519, 3.764, 2.212], [0.0, 0.0, 2.212], [-2.173, 3.764, 2.212], [-4.346, 0.0, 4.877], [-6.519, 3.764, 4.877], [0.0, 0.0, 4.877], [-2.173, 3.764, 4.877], [-6.519, 6.273, 5.757], [-8.692, 2.509, 5.757], [-2.173, 6.273, 5.757], [-4.346, 2.509, 5.757], [-6.493, 6.222, 8.35], [-8.886, 2.622, 8.424], [-2.125, 6.194, 8.564], [-4.222, 2.573, 8.393], [-8.623, 0.097, 9.002], [-4.341, 0.039, 9.031], [-6.547, 3.626, 8.987], [-2.258, 3.745, 10.077], [-8.208, 7.37, 11.682], [-4.535, 7.555, 11.748], [-6.32, 3.699, 11.683], [-2.075, 6.293, 12.159], [-3.956, 2.645, 12.681], [-7.923, 2.072, 13.32], [-6.29, 5.965, 13.42], [-0.419, 4.633, 13.868], [-1.969, 1.113, 14.069], [-3.549, 5.161, 14.446], [-5.574, 2.855, 15.141], [-7.031, 0.431, 15.644], [-1.05, 6.664, 15.908], [-1.415, 3.015, 16.09], [-7.364, 4.839, 16.153], [-4.458, 4.747, 17.087], [-4.2, 0.746, 16.474], [-1.031, 4.842, 18.226], [-0.943, 0.964, 18.144], [-7.124, 6.64, 18.408], [-7.101, 2.711, 18.192], [-2.852, 6.612, 19.698], [-2.837, 2.78, 19.6], [-5.43, 4.684, 19.878], [-5.315, 0.929, 19.766], [0.095, 4.632, 20.928], [0.067, 0.896, 20.978], [-3.248, 4.683, 22.012], [-3.156, 0.913, 22.038], [-5.7, 6.617, 22.248], [-5.613, 2.754, 22.087], [-1.544, 6.475, 23.578], [-1.489, 2.862, 23.502], [-7.543, 4.58, 23.701], [-7.472, 1.221, 23.681], [-4.543, 4.526, 25.098], [-4.178, 0.968, 25.027]]}}, {"contact_face": "(110)", "contact_strains_percent": [-1.6, -5.4], "area_angstrom2": 81.8, "formula": "Au24Cd35Se43Y37", "electron_barrier_eV": -0.64, "hole_barrier_eV": 2.05, "interface_energy_J_per_m2": -1.71, "rough_electron_barrier_at_the_opposite_face_eV": -0.21, "depth_of_the_deepest_atom_whose_bonding_differs_from_the_bulks_angstrom": 4.0, "k_mesh": [4, 4, 1], "largest_force_eV_per_angstrom": 0.077, "relaxation_settled": true, "thickest_mixed_layer_angstrom": 2.8, "contact_atoms": 61, "contact_atoms_over_3.6_angstrom_from_the_semiconductors": 36, "structure_from_the_learned_potential": {"lattice_angstrom": [[0.0, 7.528, 0.0], [-10.865, -3.764, 0.0], [-2.029, -1.534, 45.804]], "species": ["Au", "Au", "Au", "Au", "Au", "Y", "Y", "Y", "Se", "Y", "Y", "Y", "Au", "Se", "Se", "Se", "Se", "Y", "Se", "Cd", "Cd", "Cd", "Cd", "Cd", "Se", "Se", "Se", "Se", "Se", "Cd", "Cd", "Cd", "Cd", "Cd", "Se", "Se", "Se", "Se", "Se", "Cd", "Cd", "Cd", "Cd", "Cd", "Se", "Se", "Se", "Se", "Se", "Cd", "Cd", "Cd", "Cd", "Cd", "Se", "Se", "Se", "Se", "Se", "Cd", "Cd", "Cd", "Cd", "Cd", "Se", "Se", "Se", "Se", "Se", "Cd", "Cd", "Cd", "Cd", "Cd", "Se", "Se", "Se", "Se", "Se", "Cd", "Cd", "Cd", "Cd", "Cd", "Se", "Se", "Se", "Se", "Se", "Y", "Y", "Y", "Y", "Y", "Se", "Se", "Au", "Au", "Y", "Au", "Au", "Y", "Y", "Y", "Y", "Au", "Au", "Au", "Au", "Y", "Y", "Y", "Y", "Y", "Y", "Y", "Y", "Au", "Au", "Y", "Y", "Au", "Au", "Au", "Au", "Y", "Y", "Au", "Au", "Y", "Y", "Y", "Y", "Y", "Y", "Y", "Y", "Au", "Au"], "cartesian_positions_angstrom": [[-9.58, 1.642, -17.669], [-3.9, 3.859, -17.214], [-3.901, -0.396, -17.168], [-0.951, 3.592, -16.736], [-0.941, 7.394, -16.794], [-6.262, 5.494, -16.351], [-6.413, 1.674, -16.791], [-9.91, -1.919, -15.054], [-8.056, 3.567, -15.322], [-2.81, 1.715, -14.991], [-9.99, 1.715, -14.706], [-2.809, 5.484, -14.749], [-7.707, -0.019, -14.575], [-4.89, 3.552, -14.636], [-4.899, -0.151, -14.549], [-0.994, 3.572, -13.728], [-0.96, 7.437, -13.798], [-6.806, 3.689, -12.518], [-8.73, -1.877, -12.429], [-5.296, 1.001, -11.74], [-8.118, 0.829, -11.818], [-9.935, 3.106, -11.688], [-3.121, 2.775, -11.758], [-4.221, 5.619, -11.459], [-6.518, 3.795, -9.56], [-2.176, 3.735, -9.365], [-0.009, 7.558, -9.315], [-4.344, -0.054, -9.251], [-8.66, 0.097, -9.257], [-10.827, -1.202, -8.421], [-6.575, -1.28, -8.393], [-8.664, 2.59, -8.363], [-2.109, 6.229, -8.382], [-4.383, 2.564, -8.387], [-10.865, -1.255, -5.757], [-6.519, -1.255, -5.757], [-8.692, 2.509, -5.757], [-2.173, 6.273, -5.757], [-4.346, 2.509, -5.757], [-8.692, 0.0, -4.877], [-4.346, 0.0, -4.877], [-6.519, 3.764, -4.877], [0.0, 0.0, -4.877], [-2.173, 3.764, -4.877], [-8.692, 0.0, -2.212], [-4.346, 0.0, -2.212], [-6.519, 3.764, -2.212], [0.0, 0.0, -2.212], [-2.173, 3.764, -2.212], [-10.865, -1.255, -1.332], [-6.519, -1.255, -1.332], [-8.692, 2.509, -1.332], [-2.173, 6.273, -1.332], [-4.346, 2.509, -1.332], [-10.865, -1.255, 1.332], [-6.519, -1.255, 1.332], [-8.692, 2.509, 1.332], [-2.173, 6.273, 1.332], [-4.346, 2.509, 1.332], [-8.692, 0.0, 2.212], [-4.346, 0.0, 2.212], [-6.519, 3.764, 2.212], [0.0, 0.0, 2.212], [-2.173, 3.764, 2.212], [-8.692, 0.0, 4.877], [-4.346, 0.0, 4.877], [-6.519, 3.764, 4.877], [0.0, 0.0, 4.877], [-2.173, 3.764, 4.877], [-10.865, -1.255, 5.757], [-6.519, -1.255, 5.757], [-8.692, 2.509, 5.757], [-2.173, 6.273, 5.757], [-4.346, 2.509, 5.757], [-10.911, -1.236, 8.438], [-6.551, -1.364, 8.474], [-8.641, 2.564, 8.426], [-2.148, 6.19, 8.466], [-4.352, 2.554, 8.475], [-4.36, -0.015, 8.73], [-10.858, -3.755, 9.192], [-8.699, 0.038, 9.095], [-6.503, 3.679, 9.532], [-2.18, 3.704, 9.47], [-10.772, 3.701, 11.871], [-8.813, 0.15, 11.789], [-6.512, 3.828, 12.186], [-2.279, 3.795, 12.124], [-4.442, 1.229, 13.081], [-0.091, 4.982, 13.344], [-8.735, -2.309, 13.09], [-1.685, 1.4, 13.5], [-7.146, 1.448, 13.644], [-4.342, 3.976, 14.291], [-2.199, 6.28, 14.717], [-6.609, -1.282, 14.781], [-9.402, 1.938, 15.62], [-10.3, -1.322, 15.279], [-4.351, 0.259, 15.718], [-2.656, 2.512, 16.448], [-5.704, 2.514, 16.868], [-0.323, 4.048, 17.492], [-8.022, 4.215, 16.547], [-7.706, 0.241, 17.17], [-0.68, 0.284, 16.887], [-2.713, 5.817, 17.478], [-5.522, -2.046, 17.374], [-9.623, -1.961, 18.699], [-9.566, 2.497, 18.666], [-4.234, 0.159, 19.251], [-3.941, 3.72, 18.942], [-6.886, 2.268, 19.807], [-6.89, -1.824, 19.904], [-1.363, 2.097, 20.305], [-1.447, 5.844, 20.207], [-9.521, -3.581, 21.283], [-9.454, 0.224, 20.951], [-4.142, 2.248, 21.48], [-4.166, -1.995, 21.425], [-5.876, 0.171, 22.71], [-6.133, 3.921, 23.056], [-0.252, 2.27, 23.016], [-0.272, 5.592, 22.99], [-8.224, 1.846, 23.112], [-8.219, -1.488, 23.101], [-2.347, 0.158, 23.154], [-2.584, 3.922, 23.521], [-4.319, 1.83, 24.725], [-4.33, -1.508, 24.722], [-9.908, 0.159, 25.183], [-9.834, -3.598, 24.701], [-1.567, 5.967, 26.356], [-1.563, 1.829, 26.402], [-7.094, 2.037, 25.927], [-7.099, -1.732, 25.943], [-4.474, 0.169, 27.183], [-4.195, 3.94, 26.967], [-9.674, 2.467, 27.242], [-9.67, -2.088, 27.314]]}, "structure_relaxed_in_r2scan": {"lattice_angstrom": [[0.0, 7.528, 0.0], [-10.865, -3.764, 0.0], [-2.028, -1.485, 45.745]], "species": ["Au", "Au", "Au", "Au", "Au", "Y", "Y", "Y", "Se", "Y", "Y", "Y", "Au", "Se", "Se", "Se", "Se", "Y", "Se", "Cd", "Cd", "Cd", "Cd", "Cd", "Se", "Se", "Se", "Se", "Se", "Cd", "Cd", "Cd", "Cd", "Cd", "Se", "Se", "Se", "Se", "Se", "Cd", "Cd", "Cd", "Cd", "Cd", "Se", "Se", "Se", "Se", "Se", "Cd", "Cd", "Cd", "Cd", "Cd", "Se", "Se", "Se", "Se", "Se", "Cd", "Cd", "Cd", "Cd", "Cd", "Se", "Se", "Se", "Se", "Se", "Cd", "Cd", "Cd", "Cd", "Cd", "Se", "Se", "Se", "Se", "Se", "Cd", "Cd", "Cd", "Cd", "Cd", "Se", "Se", "Se", "Se", "Se", "Y", "Y", "Y", "Y", "Y", "Se", "Se", "Au", "Au", "Y", "Au", "Au", "Y", "Y", "Y", "Y", "Au", "Au", "Au", "Au", "Y", "Y", "Y", "Y", "Y", "Y", "Y", "Y", "Au", "Au", "Y", "Y", "Au", "Au", "Au", "Au", "Y", "Y", "Au", "Au", "Y", "Y", "Y", "Y", "Y", "Y", "Y", "Y", "Au", "Au"], "cartesian_positions_angstrom": [[-9.626, 1.624, -17.65], [-4.024, 3.623, -17.17], [-4.012, -0.214, -17.109], [-1.028, 3.668, -16.714], [-0.994, 7.286, -16.761], [-6.222, 5.467, -16.397], [-6.548, 1.633, -16.897], [-9.93, -1.912, -15.274], [-8.007, 3.59, -15.27], [-2.821, 1.709, -14.922], [-9.961, 1.723, -14.793], [-2.81, 5.494, -14.836], [-7.734, -0.056, -14.646], [-4.847, 3.585, -14.547], [-4.933, -0.183, -14.458], [-0.962, 3.59, -13.76], [-0.927, 7.435, -13.824], [-6.819, 3.75, -12.514], [-8.779, -1.866, -12.47], [-5.281, 1.046, -11.767], [-8.129, 0.841, -11.894], [-9.912, 3.151, -11.721], [-2.93, 2.652, -11.749], [-4.039, 5.53, -11.472], [-6.514, 3.802, -9.532], [-2.172, 3.746, -9.321], [-0.008, 7.556, -9.308], [-4.349, -0.035, -9.273], [-8.666, 0.103, -9.263], [-10.809, -1.206, -8.451], [-6.572, -1.262, -8.429], [-8.658, 2.59, -8.395], [-2.128, 6.263, -8.404], [-4.388, 2.549, -8.414], [-10.865, -1.255, -5.757], [-6.519, -1.255, -5.757], [-8.692, 2.509, -5.757], [-2.173, 6.273, -5.757], [-4.346, 2.509, -5.757], [-8.692, 0.0, -4.877], [-4.346, 0.0, -4.877], [-6.519, 3.764, -4.877], [0.0, 0.0, -4.877], [-2.173, 3.764, -4.877], [-8.692, 0.0, -2.212], [-4.346, 0.0, -2.212], [-6.519, 3.764, -2.212], [0.0, 0.0, -2.212], [-2.173, 3.764, -2.212], [-10.865, -1.255, -1.332], [-6.519, -1.255, -1.332], [-8.692, 2.509, -1.332], [-2.173, 6.273, -1.332], [-4.346, 2.509, -1.332], [-10.865, -1.255, 1.332], [-6.519, -1.255, 1.332], [-8.692, 2.509, 1.332], [-2.173, 6.273, 1.332], [-4.346, 2.509, 1.332], [-8.692, 0.0, 2.212], [-4.346, 0.0, 2.212], [-6.519, 3.764, 2.212], [0.0, 0.0, 2.212], [-2.173, 3.764, 2.212], [-8.692, 0.0, 4.877], [-4.346, 0.0, 4.877], [-6.519, 3.764, 4.877], [0.0, 0.0, 4.877], [-2.173, 3.764, 4.877], [-10.865, -1.255, 5.757], [-6.519, -1.255, 5.757], [-8.692, 2.509, 5.757], [-2.173, 6.273, 5.757], [-4.346, 2.509, 5.757], [-10.91, -1.239, 8.41], [-6.546, -1.355, 8.452], [-8.65, 2.55, 8.404], [-2.152, 6.186, 8.448], [-4.357, 2.539, 8.457], [-4.355, -0.023, 8.808], [-10.857, -3.751, 9.222], [-8.703, 0.031, 9.162], [-6.517, 3.677, 9.541], [-2.179, 3.687, 9.489], [-10.775, 3.675, 11.856], [-8.83, 0.04, 11.798], [-6.509, 3.788, 12.166], [-2.282, 3.805, 12.115], [-4.422, 1.145, 13.037], [-0.068, 4.973, 13.371], [-8.74, -2.404, 13.18], [-1.685, 1.376, 13.467], [-7.143, 1.384, 13.584], [-4.337, 3.887, 14.36], [-2.166, 6.263, 14.759], [-6.576, -1.348, 14.798], [-9.341, 2.005, 15.54], [-10.368, -1.295, 15.208], [-4.338, 0.25, 15.693], [-2.659, 2.464, 16.567], [-5.668, 2.428, 16.954], [-0.326, 4.092, 17.432], [-7.936, 4.161, 16.65], [-7.728, 0.233, 17.162], [-0.624, 0.321, 16.873], [-2.674, 5.852, 17.511], [-5.517, -1.938, 17.429], [-9.586, -1.885, 18.676], [-9.512, 2.47, 18.64], [-4.216, 0.212, 19.2], [-3.947, 3.766, 18.953], [-6.862, 2.261, 19.856], [-6.851, -1.813, 19.965], [-1.33, 2.101, 20.266], [-1.428, 5.856, 20.226], [-9.511, -3.57, 21.223], [-9.439, 0.238, 20.961], [-4.12, 2.235, 21.482], [-4.147, -1.906, 21.457], [-5.922, 0.192, 22.74], [-6.073, 3.942, 23.094], [-0.276, 2.235, 23.006], [-0.288, 5.691, 22.997], [-8.222, 1.928, 23.064], [-8.214, -1.546, 23.043], [-2.43, 0.182, 23.113], [-2.573, 3.958, 23.491], [-4.319, 1.888, 24.711], [-4.333, -1.504, 24.743], [-9.95, 0.186, 25.08], [-9.847, -3.562, 24.701], [-1.639, 5.985, 26.34], [-1.639, 1.891, 26.348], [-7.12, 2.009, 25.874], [-7.149, -1.671, 25.906], [-4.437, 0.201, 27.224], [-4.389, 3.973, 27.04], [-9.716, 2.452, 27.174], [-9.772, -2.086, 27.275]]}}], "notes_on_the_results": {"notes": ["in cells 1 and 2 the two interfaces together are rich in the semiconductor's anions, as the search could choose among a face's endings and add atoms; a real contact with fewer to draw on could have another barrier", "at electron barriers under 0.16 eV the Fermi level is inside r²SCAN's own conduction band, whose electrons may hold the barrier up", "in all of its cells the two crystals have mixed, so the interface isn't abrupt: the barrier there is that of the mixed layer found, and not of the contact's own crystal and face, and the interface energy includes the heat of that reaction, as far as this thin cell and short search let it go", "the search could add or remove atoms at the chemical potentials given, as if from a reservoir, and the interface energy includes what that gained; had the two crystals been their only source, with pure elements left over, the same cells would give −0.99 J/m², or less if those elements reacted in turn", "the calculated gap is 0.2 to 0.4 eV narrower than the measured one"]}, "run_times": ["structure search with the learned potential PET-MAD, 2 runs (102 to 139 atoms): 543 to 805 s each on 16 vCPUs (AMD EPYC).", "r²SCAN relaxation in our DFT code, 2 runs (102 to 139 atoms): 174 to 450 s each on 16 vCPUs (AMD EPYC).", "r²SCAN single point in our DFT code (102 atoms): 891 s on 16 vCPUs (AMD EPYC).", "r²SCAN single point in our DFT code (139 atoms): 199 s on 60 vCPUs (Intel Xeon)."]}